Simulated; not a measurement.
{"formula": "Nd2TeO6", "space_group": "P2_12_12_1", "property": "electric field gradients and quadrupole couplings", "method": {"name": "r²SCAN", "program": "our DFT code", "known_error": "In our tests on 74 crystals, 83 quadrupole couplings of various elements lay typically 10% from the measured ones, and within 25% four times in five, though small ones can be far off."}, "notes": ["The gradients are for atoms at rest. Vzz is the tensor's principal value of largest size. A coupling is the size of eQVzz/h, for the isotope's tabulated quadrupole moment Q (Stone, IAEA, INDC(NDS)-0833, 2021). A site's number counts its element's sites in the structure's order.", "Spin–orbit coupling is left out, which can move the gradients at and beside Te. In our tests it moved some heavy elements' by next to nothing, and Bi's in Bi₂Se₃ by over half.", "Any hyperfine field from the 4f moments of Nd is left out.", "The remaining notes are on the crystal's structure and ground state.", "Nd is calculated as trivalent, with its 4f electrons held in the core, so their moment and levels are left out. Its PAW file is pslibrary's, regenerated with an added f projector that was set by agreement with VASP.", "The gap in r²SCAN is usually too narrow, but the 4f levels that are left out, above all Pr's and Tb's, can really lie inside a wide gap, and make the real one narrower still.", "The ground state's values with spin–orbit coupling are our DFT code's without it, plus the changes that VASP finds in r²SCAN, since our DFT code can't add it with our PAW files that hold 4f electrons in the core."], "caution": "Some of these results are doubtful; see the notes after them.", "structure": {"cell": {"a": 5.445, "b": 9.352, "c": 10.219}, "sites": [["Nd", "4a", 0.0263, 0.1043, 0.4594], ["Nd", "4a", 0.0333, 0.2173, 0.8627], ["Te", "4a", 0.0423, 0.4954, 0.3565], ["O", "4a", 0.0687, 0.8511, 0.0229], ["O", "4a", 0.1651, 0.946, 0.2862], ["O", "4a", 0.1795, 0.6362, 0.2429], ["O", "4a", 0.1925, 0.6378, 0.8236], ["O", "4a", 0.2199, 0.1112, 0.0661], ["O", "4a", 0.2478, 0.5857, 0.4908]], "relaxed_in": "r²SCAN", "starting_structure": "a measured one from the Crystallography Open Database"}, "values": {"sites": {"Nd1": {"Vzz_1e21_V_per_m2": null}, "Nd2": {"Vzz_1e21_V_per_m2": null}, "Te": {"Vzz_1e21_V_per_m2": -3.69, "asymmetry": 0.71}, "O1": {"Vzz_1e21_V_per_m2": 9.97, "asymmetry": 0.2, "Vzz_axis": "towards a neighbouring Te", "isotope": "17O", "quadrupole_coupling_size_MHz": 6.17, "highest_NQR_line_MHz": 1.84}, "O2": {"Vzz_1e21_V_per_m2": 11.2, "asymmetry": 0.07, "Vzz_axis": "towards a neighbouring Te", "isotope": "17O", "quadrupole_coupling_size_MHz": 6.94, "highest_NQR_line_MHz": 2.08}, "O3": {"Vzz_1e21_V_per_m2": 10.5, "asymmetry": 0.1, "Vzz_axis": "towards a neighbouring Te", "isotope": "17O", "quadrupole_coupling_size_MHz": 6.51, "highest_NQR_line_MHz": 1.95}, "O4": {"Vzz_1e21_V_per_m2": 10.6, "asymmetry": 0.24, "Vzz_axis": "towards a neighbouring Te", "isotope": "17O", "quadrupole_coupling_size_MHz": 6.54, "highest_NQR_line_MHz": 1.94}, "O5": {"Vzz_1e21_V_per_m2": 9.61, "asymmetry": 0.01, "Vzz_axis": "towards a neighbouring Te", "isotope": "17O", "quadrupole_coupling_size_MHz": 5.95, "highest_NQR_line_MHz": 1.78}, "O6": {"Vzz_1e21_V_per_m2": 8.61, "asymmetry": 0.11, "Vzz_axis": "towards a neighbouring Te", "isotope": "17O", "quadrupole_coupling_size_MHz": 5.33, "highest_NQR_line_MHz": 1.6}}}, "ground_state": {"method": "r²SCAN", "program": "our DFT code", "energy_above_hull_meV_per_atom": 0, "magnetic_order_without_4f_moments": "none"}, "notes_on_the_results": {"notes": ["In 10²¹ V/m², Vzz comes out as +10.2 (asymmetry 0.93) at Nd1 and −10.0 (asymmetry 0.85) at Nd2. That isn't given as a value, since the 4f electrons are frozen as a round shell, which leaves out their own gradient.", "By Löwdin's projections, O2's p orbital along the axis of Vzz holds 1.49 electrons, and the two across it 1.78 each on average; O3's p orbital along the axis of Vzz holds 1.51 electrons, and the two across it 1.77 each on average; O4's p orbital along the axis of Vzz holds 1.50 electrons, and the two across it 1.78 each on average. These counts move charge from anions to cations, so they compare only between sites with like neighbours, and to about 0.03 electron. In our tests such counts followed large changes of a gradient, but not always those of about 10%.", "Where the asymmetry is near 1, Vzz's sign and axis say little.", "The remaining notes are on the crystal's structure and ground state.", "Learned potentials relaxed some other structures of this formula and put them higher, and DFT didn't calculate them, so one may still be lower."]}, "run_times": {"this_property": ["Our DFT code, r²SCAN single point with electric field gradients (36 atoms, 90 k-points): 27 s on 16 vCPUs (AMD EPYC).", "Our DFT code, r²SCAN single point (36 atoms, 90 k-points): 40 s on 16 vCPUs (AMD EPYC).", "Together these used 18 vCPU-minutes."]}}